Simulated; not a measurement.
{"formula": "Sc4PtSnO", "space_group": "Cmcm", "property": "orbital make-up of the electronic states", "method": {"name": "r²SCAN, with Löwdin's projections of the states", "program": "our DFT code", "known_error": "In our tests on 61 crystals, our DFT code and VASP agreed within 0.05 eV on a centre and 1 point on a share nine times in ten, but another choice of orbitals often changes a share by 10 to 60% of itself, and typically moves a centre by 0.1 eV, or by 0.3 for an early metal's d and 0.7 for a metal's p."}, "notes": ["Our DFT code projects the states on free atoms' orbitals, made orthogonal by Löwdin's method, and our own script averages over energy, so counts and shares are approximate.", "A shell's centre is the mean energy of the middle 80% of its filled states, over all its element's atoms, and its marks are the means around their 10% and 90% points. Its count includes its share of the bonds, so a formally empty shell has one too.", "What a shell has below the lowest energy that is counted, as in the 2s bands of N, O and F, is left out, so its count can be short.", "Energies are from the Fermi level, and states are counted down to −12 eV, or −17 for Sn 5s. A shell may have gaps between its marks, so its centre is a mean and needn't be a level. Weight in a distant band can pull a mark far out, and the centre too.", "Densities of states are of both spins, and are converged to about 5%, except beside narrow peaks and in dips. Those at the Fermi level are averaged over about 0.1 eV, so beside a steep edge they take in its tail.", "The rest of the states lies in shells that aren't named, such as most elements' outer s, or in no orbital, as between the atoms. Most metals' empty p shells aren't projected on, so their neighbours' counts and shares take in part of that weight.", "The d shell of Sc is wide enough to take in part of the neighbours' states, so its weight in the filled states and at the Fermi level can be too high.", "These states are calculated without spin–orbit coupling, which would split Pt 5d and Sn 5p."], "values": {"filled_shells": {"Sc 3d": {"electrons_per_atom": 1.8, "centre_eV": -2.17, "lower_mark_eV": -6.3, "upper_mark_eV": -0.2}, "Pt 5d": {"electrons_per_atom": 9.0, "centre_eV": -3.41, "lower_mark_eV": -3.8, "upper_mark_eV": -2.7}, "Sn 5s": {"electrons_per_atom": 1.4, "centre_eV": -7.92, "lower_mark_eV": -8.5, "upper_mark_eV": -5.3}, "Sn 5p": {"electrons_per_atom": 3.5, "centre_eV": -2.31, "lower_mark_eV": -4.1, "upper_mark_eV": -1.3}, "O 2p": {"electrons_per_atom": 4.9, "centre_eV": -6.43, "lower_mark_eV": -7.1, "upper_mark_eV": -5.3}}, "states_at_the_fermi_level_per_eV_per_atom": 0.48, "mean_states_per_eV_per_atom_in_ranges_from_the_fermi_level": {"−1.5 to 0 eV": 0.44, "−0.3 to 0 eV": 0.61, "0 to 0.3 eV": 0.59, "0 to 1.5 eV": 0.73}, "shares_at_the_fermi_level_percent": {"Sc 3d": 77, "Pt 5d": 4, "Sn 5p": 3, "O 2p": 1, "the rest": 16}, "states_at_the_fermi_level_per_eV_per_atom_of_its_element": {"Sc 3d": 0.65, "Pt 5d": 0.12, "Sn 5s": 0.004, "Sn 5p": 0.094, "O 2p": 0.026}}, "structure": {"cell": {"a": 6.08, "b": 14.42, "c": 6.082}, "sites": [["Sc", "4c", 0, 0.0613, 0.25], ["Sc", "4c", 0, 0.4105, 0.25], ["Sc", "8d", 0.25, 0.25, 0], ["Pt", "4c", 0, 0.8792, 0.25], ["Sn", "4c", 0, 0.6086, 0.25], ["O", "4c", 0, 0.2565, 0.25]], "relaxed_in": "r²SCAN", "starting_structure": "a calculated one from the Alexandria database"}, "ground_state": {"method": "r²SCAN", "program": "our DFT code", "energy_above_hull_meV_per_atom": 107, "magnetic_order": "none"}, "notes_on_the_results": {"notes": ["Within 1.5 eV of the Fermi level the density of states, per eV and atom and averaged over about 0.1 eV, is highest (1.26) at the upper end of that range. Within 1.5 eV of the Fermi level it is lowest (0.029) at −1.00 eV."]}, "run_times": {"this_property": ["Our DFT code, r²SCAN single point with density of states (14 atoms, 294 k-points, 1,584-point k-mesh for the density of states): 29 s on 16 vCPUs (AMD EPYC)."]}}